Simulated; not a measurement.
{"formula": "TaNbRuRh", "space_group": "I-4m2", "property": "plasma frequency and Fermi velocity", "method": {"name": "r²SCAN", "program": "The DFT code and BoltzTraP2 26.3.1", "known_error": "In our tests on 28 metals, its plasma frequencies missed the measured ones by 13% in the median and were mostly too high, most of all in the magnets Fe and FeSn, at 1.7 and 2.6 times the measured."}, "notes": ["BoltzTraP2 interpolated the bands from 725 irreducible k-points. The sums over the Fermi surface are at 300 K, without spin–orbit coupling. The plasma frequency is Drude's, unscreened. All electrons are taken to have one mean free path λ, which isn't calculated. Correlations that make electrons heavier are left out."], "structure": {"cell": {"a": 4.153, "c": 7.291}, "sites": [["Ta", "2a", 0, 0, 0], ["Nb", "2b", 0, 0, 0.5], ["Ru", "2c", 0, 0.5, 0.25], ["Rh", "2d", 0, 0.5, 0.75]], "relaxed_in": "r²SCAN", "starting_structure": "a calculated one from the Alexandria database"}, "values": {"plasma_frequency_eV": 6.8, "rms_fermi_velocity_1e5_m_per_s": 5.25, "resistivity_times_mean_free_path_1e-16_ohm_m2": 6.07, "lowest_plasma_frequency_eV": 6.18, "highest_plasma_frequency_eV": 7.1, "resistivity_times_mean_free_path_along_best_axis_1e-16_ohm_m2": 5.75, "resistivity_times_mean_free_path_along_worst_axis_1e-16_ohm_m2": 6.82}, "ground_state": {"method": "r²SCAN", "program": "dft", "energy_above_hull_meV_per_atom": 99, "magnetic_order": "none"}, "notes_on_the_results": {"notes": ["The plasma frequency is 7.10 eV in the ab plane and 6.18 along c, with a root mean square of 6.80. On their own k-mesh, these sums have 1.01 states per eV and atom at the Fermi level.", "The resistivity times λ is 5.75 × 10⁻¹⁶ Ω m² in the ab plane and 6.82 along c, with a harmonic mean of 6.07."]}, "run_times": {"this_property": ["r²SCAN single point with band energies, 5 runs (4 atoms, 800 k-points): from 16 s (bands at 301 k-points) to 39 s (bands at 725 k-points) on 4 vCPUs, summing to 2.3 min.", "BoltzTraP2, band interpolation and Boltzmann transport, 3 runs (4 atoms, 5 bands): from 9 s (114 irreducible k-points) to 12 s (725 irreducible k-points) on 4 vCPUs (AMD EPYC), summing to 30 s.", "Together these used 11 vCPU-minutes."]}}